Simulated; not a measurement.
{"formula": "Ti3BiTe", "space_group": "P2_1/m", "property": "magnetic moments under pressure", "method": {"name": "r²SCAN, from cells of slightly less and more volume with the shape and atoms relaxed, at 0 K", "program": "dft", "known_error": "In our tests of r²SCAN on three strongly magnetic metals, the net moment's fall with pressure was within 12% of the measured one in two of them, but three times too small in YFe₂, and in 29 crystals whose d ln m/d ln V was 1 or more, another meta-GGA found no magnetic order in half, and typically differed by a factor of two in the rest."}, "notes": ["The values leave out spin–orbit coupling.", "The remaining notes are on the crystal's structure and ground state.", "r²SCAN can give a metal moments that are too large, or that the real one lacks, and can choose the wrong order."], "structure": {"cell": {"a": 7.188, "b": 3.746, "c": 8.124, "beta": 96.56}, "sites": [["Ti", "2e", 0.0169, 0.25, 0.3122], ["Ti", "2e", 0.1313, 0.25, 0.9335], ["Ti", "2e", 0.5763, 0.25, 0.1423], ["Bi", "2e", 0.7257, 0.25, 0.8159], ["Te", "2e", 0.2581, 0.25, 0.6149]], "relaxed_in": "r²SCAN", "starting_structure": "a calculated one from the Alexandria database"}, "values": {"log_moment_slope_with_log_volume": 2.81, "hydrostatic_bulk_modulus_GPa": 54.1}, "ground_state": {"method": "r²SCAN", "program": "dft", "energy_above_hull_meV_per_atom": 35, "magnetic_order": "antiferromagnetic"}, "notes_on_the_results": {"notes": ["With 2% less and more volume (steps of 0.02 in ln V), and the shape and atoms relaxed, in the same magnetic order, the pressure changes by +1.15 and −1.02 GPa, which is a bulk modulus of 54.1 GPa. Each 1% of volume changes a by 0.28%, b by 0.31% and c by 0.49%, and the angles too.", "The integral of the spin density's size, which is 0.39 μB per atom, changes by −5.55% when squeezed and by +5.68% when stretched, so d ln m/d ln V is 2.81."]}, "run_times": {"this_property": ["r²SCAN relaxation in a fixed cell, 9 runs (20 atoms, 210 k-points, spin-polarised): from 72 s to 2.2 min (both of those: 4 steps) on 16 vCPUs (AMD EPYC), summing to 14 min."]}}